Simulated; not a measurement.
{"formula": "Mg2SnTa2O8", "space_group": "C2/c", "property": "band gap under pressure", "method": {"name": "r²SCAN, from cells of slightly less and more volume with the shape and atoms relaxed, at 0 K", "program": "dft", "known_error": "In our tests of r²SCAN on nine mostly stiff crystals without moments, the gap's dE/d ln V was on average 1.0 eV from the measured one and its dE/dP 7 meV per GPa, though a soft crystal's error per GPa can be many times that."}, "notes": ["The slopes leave out spin–orbit coupling, which can change them.", "The remaining notes are on the crystal's structure and ground state.", "In a wide-gap oxide of Ti, V, Nb, Ta, Mo or W, the gap in r²SCAN is typically 0 to 15% below the measured edge of absorption, by our tests."], "caution": "Some of these results are doubtful; see the notes after them.", "structure": {"cell": {"a": 20.743, "b": 5.974, "c": 5.256, "beta": 91.94}, "sites": [["Mg", "8f", 0.2303, 0.1411, 0.2442], ["Sn", "4e", 0, 0.1899, 0.25], ["Ta", "8f", 0.1273, 0.3301, 0.7302], ["O", "8f", 0.0694, 0.1166, 0.6172], ["O", "8f", 0.0852, 0.4151, 0.0371], ["O", "8f", 0.1916, 0.3894, 0.4487], ["O", "8f", 0.1964, 0.1459, 0.8789]], "relaxed_in": "r²SCAN", "starting_structure": "a calculated one from the Materials Project"}, "values": {"gap_slope_with_pressure_meV_per_GPa": null, "gap_slope_with_log_volume_eV": null, "least_direct_gap_slope_with_log_volume_eV": 5.57, "hydrostatic_bulk_modulus_GPa": 119}, "ground_state": {"method": "r²SCAN", "program": "dft", "energy_above_hull_meV_per_atom": 100, "band_gap_eV": 3.24, "band_gap_with_spin_orbit_eV": 3.15, "magnetic_order": "none"}, "notes_on_the_results": {"notes": ["With 2% less and more volume (steps of 0.02 in ln V), and the shape and atoms relaxed, the pressure changes by +2.46 and −2.29 GPa, which is a bulk modulus of 119 GPa. Each 1% of volume changes a by 0.30%, b by 0.45% and c by 0.24%, and the angles too.", "The r²SCAN gap changes by −103 meV when squeezed and by +80 meV when stretched. Those make no single slope. The squeezed side alone gives a dE/d ln V of 5.16 eV and the stretched side 4.01, and neither counts as a result.", "The least direct gap changes by −114 meV when squeezed and by +109 meV when stretched, so its dE/d ln V is 5.57 eV and its dE/dP is −46.9 meV per GPa.", "A small strain leads to a lower energy, so the structure may be unstable, and these results are for it with its symmetry kept."]}, "run_times": {"this_property": ["r²SCAN relaxation in a fixed cell, 9 runs (26 atoms, 120 k-points): from 13 s (4 steps) to 32 s (7 steps) on 16 vCPUs (AMD EPYC), summing to 3.7 min.", "r²SCAN single point with band energies, 3 runs (26 atoms, 36 k-points): from 6 s (bands at 36 k-points) to 10 s (bands at 50 k-points) on 16 vCPUs (AMD EPYC), summing to 25 s.", "Together these used 65 vCPU-minutes."]}}